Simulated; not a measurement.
{"formula": "C19H15N3", "space_group": "P-1", "property": "Bader charges", "method": {"name": "r²SCAN+rVV10, with Bader's analysis of the density", "program": "our DFT code", "known_error": "In our tests on over 100 crystals, our DFT code's and VASP's mean charges of an element differed by 0.01 e in the median, and by about 0.3 e at most, in perchlorates, where our DFT code's match a calculation with all the electrons."}, "notes": ["Sites are numbered by element in the order of the structure's list, and are given only where an element's atoms differ by 0.05 e or more.", "A Bader charge is not an oxidation state: in a salt it's usually smaller, and in an alloy it also counts how the atoms share the space.", "Our own script averages the atoms' charges, and gives any maximum of the density on a bond between two like atoms of a non-metal or metalloid to those atoms.", "The remaining notes are on the crystal's structure and ground state.", "In a crystal of molecules, the gap in r²SCAN+rVV10 was typically 35 to 45% narrower than by G₀W₀ in our tests."], "structure": {"cell": {"a": 8.039, "b": 8.278, "c": 11.284, "alpha": 77.46, "beta": 81.24, "gamma": 71.22}, "sites": [["C", "2i", 0.0093, 0.3128, 0.4454], ["C", "2i", 0.0129, 0.6109, 0.7717], ["C", "2i", 0.024, 0.8365, 0.1905], ["C", "2i", 0.0605, 0.3942, 0.3307], ["C", "2i", 0.0926, 0.175, 0.8858], ["C", "2i", 0.1165, 0.7739, 0.5423], ["C", "2i", 0.1272, 0.7434, 0.9726], ["C", "2i", 0.1369, 0.7, 0.7586], ["C", "2i", 0.19, 0.7808, 0.644], ["C", "2i", 0.2042, 0.7964, 0.1559], ["C", "2i", 0.2581, 0.7489, 0.041], ["C", "2i", 0.3131, 0.9738, 0.2582], ["C", "2i", 0.3287, 0.811, 0.2339], ["C", "2i", 0.4053, 0.2821, 0.0192], ["C", "2i", 0.4161, 0.7199, 0.961], ["C", "2i", 0.4279, 0.9918, 0.3315], ["C", "2i", 0.429, 0.3167, 0.639], ["C", "2i", 0.4441, 0.1536, 0.6162], ["C", "2i", 0.4594, 0.6655, 0.2851], ["H", "2i", 0.0237, 0.454, 0.1388], ["H", "2i", 0.028, 0.1225, 0.7228], ["H", "2i", 0.0651, 0.3194, 0.5252], ["H", "2i", 0.1567, 0.4641, 0.3207], ["H", "2i", 0.1577, 0.8374, 0.4535], ["H", "2i", 0.2326, 0.1445, 0.8557], ["H", "2i", 0.2124, 0.086, 0.2174], ["H", "2i", 0.2879, 0.8478, 0.6358], ["H", "2i", 0.3146, 0.3148, 0.0983], ["H", "2i", 0.3298, 0.4306, 0.5982], ["H", "2i", 0.3558, 0.3746, 0.9383], ["H", "2i", 0.3558, 0.1397, 0.5579], ["H", "2i", 0.4053, 0.1548, 0.0066], ["H", "2i", 0.4175, 0.1199, 0.3463], ["H", "2i", 0.4731, 0.5387, 0.2657], ["N", "2i", 0.0451, 0.2215, 0.9947], ["N", "2i", 0.2104, 0.7087, 0.8617], ["N", "2i", 0.3849, 0.6982, 0.8548]], "relaxed_in": "r²SCAN+rVV10", "starting_structure": "a measured one from the Crystallography Open Database"}, "values": {"mean_charges_e": {"C": 0.11, "H": 0.06, "N": -0.99}, "charges_of_unlike_sites_e": {"C1": -0.05, "C2": -0.02, "C3": -0.03, "C4": -0.04, "C5": 0.57, "C6": -0.03, "C7": 1.03, "C8": 0.36, "C9": -0.02, "C10": 0.0, "C11": -0.02, "C12": -0.05, "C13": -0.03, "C14": 0.01, "C15": 0.57, "C16": -0.04, "C17": -0.04, "C18": -0.06, "C19": -0.05, "N1": -1.29, "N2": -0.95, "N3": -0.74}, "mean_basin_volumes_Å3": {"C": 10.6, "H": 6.7, "N": 13.6}}, "ground_state": {"method": "r²SCAN+rVV10", "program": "our DFT code", "energy_above_hull_meV_per_atom": 194, "magnetic_order": "none"}, "run_times": {"this_property": ["Our DFT code, r²SCAN+rVV10 single point with Bader charges (74 atoms, 60 k-points): 35 s on 16 vCPUs (AMD EPYC)."]}}